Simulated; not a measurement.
{"film": "amorphous Ga–Zn oxide (Ga:Zn = 5:1)", "defect": "one H in an oxygen vacancy", "method": "Plane-wave PAW DFT in VASP 6.6.1, with the potentials In_d, Ga_d_GW, Zn, O and H, at 450 eV, in a periodic amorphous cell of about 72 metal atoms, made self-consistent at the one k-point (¼, ¼, ¼). Each run begins with a rough one in PBEsol, which in a charged cell gives a BRMIX warning, as it starts from neutral atoms. Every run is a single point at a structure that r²SCAN relaxed in our DFT code, in a cell that a learned potential had quenched. A defect's structure is a minimum from a search about one site. It needn't be the lowest there, nor its charge the stable one. The cell has one defect for about 100 O, and a uniform background cancels any charge. Its O are matched to the perfect film's by the least movement, which also names any vacant site, and a distance from the defect is from the nearest of that site and its H. r²SCAN and LAK are meta-GGAs, and HSE06 is a screened hybrid. A quadrupole coupling, as NMR sees it, is C_Q = eQV_zz/h, where V_zz is the largest principal value in size of the electric field gradient at the nucleus, with the atoms at rest and no spin. η is that tensor's asymmetry, from 0 to 1, and near 1 the sign of C_Q means little. Q is 2.85783 for ²H, −25.58 for ¹⁷O, 772 for ¹¹⁵In, 107 for ⁷¹Ga and 122 for ⁶⁷Zn, in mb (Pyykkö, Mol. Phys. 116, 1328, 2018), the last good to 8%. The cores are frozen, so their polarisation is left out. The atoms described are any H, any hydroxyl's O, the nearest metal to any H on metal and, where electrons are trapped, the nearby metal or pair of metals whose spheres gain most s electrons in r²SCAN. Beside an H, those must also match the metals that hold the electrons in our DFT code. If that leaves no O or no metal, the most changed one is added, which is that within 4 Å whose 1s level the defect moves most, up or down. In, Ga and Zn count as bonded to O within 2.65, 2.35 and 2.5 Å, and to H within 2.45, 2.2 and 2.25, and H to O within 1.3.", "film's_making": "The film is modelled by 8 cubic, periodic and stoichiometric cells of 174 atoms, with no surface and no hydrogen of their own. A learned potential cooled each from a melt, at 10 K/ps from 1,900 to 700 K, at no pressure. r²SCAN relaxed the cells to zero pressure, though a cube keeps a shear stress of about 1 GPa, and aged them: it put a vacancy (neutral, and +2) or a proton at each O, or a hydride beside each metal atom, relaxed, undid that and relaxed again, and kept any form that was over 0.04 eV lower with no O–O or metal–metal bond. A wider search can still find lower ones. A sputtered or ALD film isn't made so, and its structure may differ.", "known_errors": "Against PySCF's r²SCAN with all electrons in 11 small molecules, the gradients at In, Ga and Zn were on average 10 to 12% too small with the usual potentials, and 2 to 4% with semicore ones, which free the next s and p shells. With either they were about 4% too small at O, and 3% too large at H. In four cells of amorphous InGaZnO₄, semicore potentials raised In's by 10%, Ga's by 9% and Zn's by 4%. No value here is corrected for that. In five defects' cells with the usual potentials, a cutoff of 600 eV or four k-points moved an element's in r²SCAN by under 1% on average. No larger cell was tried, and no second code has repeated a film.", "lab_check": "Against seven measured couplings of Zn, Ga and O in crystalline oxides and hydroxides, r²SCAN's median miss was 20%, which misses our bar of 15%, LAK's 20% and HSE06's 18%. r²SCAN's were 20 to 26% too small at three Ga, 43% at the one Zn, and up to 17% too large at three O. With semicore potentials, which we tried afterwards, its median miss was 18%. We found none at In or H, or in a film.", "series": "Quadrupole couplings: single H atoms in oxygen vacancies in amorphous Ga–Zn oxide (Ga:Zn = 5:1)", "cell": {"name": "cell 7, site 167", "atoms_with_no_defect": "Ga60 Zn12 O102", "side_Å": 12.86, "film's_density_g/cm³": 5.2}, "charge": "−1", "hydrogen_is": "H on metal", "metals_about_the_vacant_site_in_the_perfect_film": "Ga2Zn", "atoms_within_4_Å_of_the_defect_or_described_below,_by_their_numbers_in_this_cell,_xyz_in_Å": "the vacant site: 0.30 -0.87 1.95; H 173: 0.00 0.00 0.00; Ga 58: 0.99 -1.99 2.51; Ga 13: -1.22 -1.22 1.97; Zn 70: -1.36 0.91 -0.03; Ga 25: 1.74 -0.18 -0.24; O 137: 0.99 -1.75 -1.10; O 168: 1.74 1.41 0.82; Zn 60: 1.78 0.86 2.68; O 118: 2.50 -0.97 2.99; O 87: 1.50 -3.10 1.11; O 98: -2.05 0.41 1.72; O 123: -0.70 2.59 -0.70; O 107: -1.48 -2.36 0.38; O 84: 0.47 0.68 4.29; O 160: 2.00 0.44 -2.06; O 149: -2.68 -0.06 -1.12; O 122: 0.40 -2.88 4.09; Ga 7: 1.06 2.83 -0.13; Ga 36: 0.99 -0.96 -2.74; O 76: -2.37 -2.10 3.22; Ga 30: 0.12 -3.25 -0.23; O 143: 3.38 -0.80 0.34; Ga 15: -3.02 -1.72 -0.43; Ga 6: -1.33 -2.56 4.66; O 120: -0.48 -0.65 -3.83; Zn 68: 3.28 -2.97 0.45; Ga 38: 1.51 -0.01 5.62", "about_this_form": ["Its H is bonded as at charge +1, and metals nearby trap the two further electrons. Except in Ga-rich films with no In, such forms nearly always lie over their site's form at +1 in HSE06, even with the Fermi level at the conduction edge."], "nuclei": [{"nucleus": "²H of atom 173", "is": "an H on metal", "neighbours_(and_how_many_O_each_metal_has)": "Zn at 1.64 Å (3 O), Ga at 1.76 Å (4 O); nearest O at 2.29 and 2.39 Å", "C_Q_MHz": {"r²SCAN": 0.083, "LAK": 0.086, "HSE06": 0.087}, "η": {"r²SCAN": 0.13, "LAK": 0.14, "HSE06": 0.13}}, {"nucleus": "¹⁷O of atom 137", "is": "the most changed O within 4 Å", "neighbours_(and_how_many_O_each_metal_has)": "Ga at 1.82 Å (4 O), Ga at 1.94 Å (4 O), Ga at 1.94 Å (5 O); H at 2.29 Å", "from_the_defect_Å": 2.29, "in_the_perfect_film": "Ga at 1.84 Å (4 O), Ga at 1.86 Å (4 O), Ga at 1.99 Å (5 O)", "moved_from_there_Å": 0.47, "in_the_perfect_film_in_r²SCAN": {"C_Q_MHz": 5.19, "η": 0.14}, "C_Q_MHz": {"r²SCAN": 5.45, "LAK": 5.09, "HSE06": 5.63}, "η": {"r²SCAN": 0.38, "LAK": 0.38, "HSE06": 0.38}}, {"nucleus": "⁶⁷Zn of atom 70", "is": "the nearest metal to an H on metal", "neighbours": "O at 1.93, 1.95 and 1.97 Å; H at 1.64 Å; nearest metal Ga at 2.92 Å", "from_the_defect_Å": 1.64, "in_the_perfect_film": "O at 1.86, 1.87, 1.99 and 2.35 Å; nearest metal Ga at 3.03 Å", "moved_from_there_Å": 0.59, "in_the_perfect_film_in_r²SCAN": {"C_Q_MHz": 44.7, "η": 0.77}, "C_Q_MHz": {"r²SCAN": -13.6, "LAK": -13.7, "HSE06": -14.1}, "η": {"r²SCAN": 0.53, "LAK": 0.54, "HSE06": 0.55}}, {"nucleus": "⁷¹Ga of atom 13", "is": "a metal with a share of the trapped electrons", "neighbours": "O at 1.85, 1.91 and 1.97 Å; nearest metal Ga at 2.40 Å", "from_the_defect_Å": 1.56, "in_the_perfect_film": "O at 1.80, 1.82, 1.83 and 1.90 Å; nearest metal Ga at 2.86 Å", "moved_from_there_Å": 0.27, "s_electrons_gained_in_r²SCAN": 0.1, "in_the_perfect_film_in_r²SCAN": {"C_Q_MHz": 15.7, "η": 0.34}, "C_Q_MHz": {"r²SCAN": -26.3, "LAK": -27.8, "HSE06": -27.4}, "η": {"r²SCAN": 0.43, "LAK": 0.42, "HSE06": 0.42}}, {"nucleus": "⁷¹Ga of atom 58", "is": "a metal with a share of the trapped electrons", "neighbours": "O at 1.86, 1.89 and 1.91 Å; nearest metal Ga at 2.40 Å", "from_the_defect_Å": 1.43, "in_the_perfect_film": "O at 1.83, 1.83, 1.84 and 1.87 Å; nearest metal Zn at 2.92 Å", "moved_from_there_Å": 0.45, "s_electrons_gained_in_r²SCAN": 0.08, "in_the_perfect_film_in_r²SCAN": {"C_Q_MHz": -11.1, "η": 0.53}, "C_Q_MHz": {"r²SCAN": -15.2, "LAK": -16.5, "HSE06": -16.1}, "η": {"r²SCAN": 0.97, "LAK": 0.89, "HSE06": 0.94}}], "other_atoms_within_4_Å": {"columns": "the atom (and its neighbours), its distance from the defect in Å, C_Q in MHz in the perfect film in r²SCAN, the same here in r²SCAN, LAK and HSE06, and η here in r²SCAN", "rows": ["Ga 25 (4 O and 1 H, was 4 O) 1.76 28.3 24.4 24.6 25.0 0.07", "O 168 (Ga2Zn) 2.39 5.30 5.72 5.30 5.91 0.53", "Zn 60 (4 O, was 5 O) 2.39 25.4 30.6 31.3 30.8 0.15", "O 118 (Ga2Zn) 2.43 5.73 5.83 5.59 5.93 0.50", "O 87 (Ga2Zn) 2.67 6.65 5.68 5.40 5.81 0.24", "O 98 (Ga2Zn) 2.69 5.94 5.48 5.15 5.69 0.84", "O 123 (Ga2Zn) 2.78 6.00 5.88 5.50 6.05 0.45", "O 107 (Ga3) 2.81 5.62 5.30 4.99 5.47 0.37", "O 84 (Ga2Zn) 2.82 -5.28 5.35 5.11 5.47 0.69", "O 160 (Ga3) 2.90 6.32 6.38 6.04 6.54 0.62", "O 149 (Ga2Zn) 2.91 5.00 5.00 4.58 5.22 0.74", "O 122 (Ga3) 2.94 6.27 5.78 5.35 5.98 0.31", "Ga 7 (4 O) 3.02 6.6 -6.4 -6.4 -6.7 0.64", "Ga 36 (4 O) 3.07 -18.6 -18.3 -18.2 -19.1 0.90", "O 76 (Ga3) 3.21 5.29 5.09 4.73 5.27 0.38", "Ga 30 (5 O) 3.23 10.1 14.0 14.1 14.4 0.29", "O 143 (Ga2Zn) 3.47 -4.65 4.59 4.34 4.72 0.97", "Ga 15 (4 O) 3.51 18.4 17.9 17.8 18.8 0.15", "Ga 6 (4 O) 3.59 -7.9 -7.0 -7.0 -7.4 0.31", "O 120 (Ga2Zn) 3.92 5.94 5.89 5.47 6.08 0.32", "Zn 68 (4 O, was 5 O) 3.94 -25.3 -27.4 -27.7 -28.5 0.70", "Ga 38 (4 O) 3.96 -22.9 -24.5 -24.5 -25.5 0.33"]}, "run_times": ["r²SCAN ground state, with core levels and field gradients, in VASP, 2 runs (174 atoms): 826 to 848 s each on 16 vCPUs (AMD EPYC).", "LAK ground state, with core levels and field gradients, in VASP (174 atoms): 651 s on 16 vCPUs (AMD EPYC).", "HSE06 ground state, with core levels and field gradients, in VASP (174 atoms): 3,288 s on 16 vCPUs (AMD EPYC)."]}